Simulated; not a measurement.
{"formula": "La2In2Ge", "space_group": "Cmcm", "property": "Bader charges", "method": {"name": "r²SCAN, with Bader's analysis of the density", "program": "our DFT code", "known_error": "In our tests on over 100 crystals, our DFT code's and VASP's mean charges of an element differed by 0.01 e in the median, and by about 0.3 e at most, in perchlorates, where our DFT code's match a calculation with all the electrons."}, "notes": ["A Bader charge is not an oxidation state: in a salt it's usually smaller, and in an alloy it also counts how the atoms share the space.", "Our own script averages the atoms' charges, and gives any maximum of the density on a bond between two like atoms of a non-metal or metalloid to those atoms.", "Electrons between the atoms, as in an electride, count as an atom's unless the density has a maximum there."], "caution": "The crystal's structure or ground state is in some doubt; see the notes after the results.", "structure": {"cell": {"a": 4.263, "b": 28.353, "c": 4.756}, "sites": [["La", "4c", 0, 0.0773, 0.25], ["La", "4c", 0, 0.7057, 0.25], ["In", "4c", 0, 0.3771, 0.25], ["In", "4c", 0, 0.4753, 0.25], ["Ge", "4c", 0, 0.8176, 0.25]], "relaxed_in": "r²SCAN", "starting_structure": "a calculated one from the Open Quantum Materials Database"}, "values": {"mean_charges_e": {"La": 1.35, "In": -0.65, "Ge": -1.4}, "mean_basin_volumes_Å3": {"La": 26.3, "In": 29.4, "Ge": 32.2}}, "ground_state": {"method": "r²SCAN", "program": "our DFT code", "energy_above_hull_meV_per_atom": 35, "magnetic_order": "ferromagnetic"}, "notes_on_the_results": {"notes": ["The remaining notes are on the crystal's structure and ground state.", "DFT often gives a metal weak moments that the real one lacks, so this one's may not be real."]}, "run_times": {"this_property": ["Our DFT code, r²SCAN single point with Bader charges (10 atoms, 432 k-points, spin-polarised): 39 s on 16 vCPUs (AMD EPYC)."]}}